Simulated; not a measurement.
{"formula": "Mn2FeO5", "space_group": "Cmcm", "property": "plasma frequency and Fermi velocity", "method": {"name": "r²SCAN+U (U = 1.7 eV on Mn and 2.5 eV on Fe)", "program": "The DFT code and BoltzTraP2 26.3.1", "known_error": "In our tests on 28 metals, its plasma frequencies missed the measured ones by 13% in the median and were mostly too high, most of all in the magnets Fe and FeSn, at 1.7 and 2.6 times the measured."}, "notes": ["BoltzTraP2 interpolated the bands from 551 irreducible k-points. The sums over the Fermi surface are at 300 K, without spin–orbit coupling. The plasma frequency is Drude's, unscreened. All electrons are taken to have one mean free path λ, which isn't calculated. Correlations that make electrons heavier are left out.", "These figures depend on the U, and this method can leave a real Mott insulator metallic.", "These are the figures of the magnetic order that is given, and can change much with that order.", "The remaining notes are on the crystal's structure and ground state.", "r²SCAN+U can choose the wrong magnetic order, or give one to a crystal that really has none."], "caution": "Some of these results are doubtful; see the notes after them.", "structure": {"cell": {"a": 3.872, "b": 9.525, "c": 9.56}, "sites": [["Mn", "8f", 0, 0.1381, 0.0596], ["Fe", "4c", 0, 0.8005, 0.25], ["O", "4c", 0, 0.2247, 0.25], ["O", "8f", 0, 0.0518, 0.615], ["O", "8f", 0, 0.3149, 0.5587]], "relaxed_in": "r²SCAN+U (U = 1.7 eV on Mn and 2.5 eV on Fe)", "starting_structure": "a calculated one from the Open Quantum Materials Database"}, "values": {"plasma_frequency_eV": 2.19, "rms_fermi_velocity_1e5_m_per_s": 4.01, "resistivity_times_mean_free_path_1e-16_ohm_m2": 42.8, "lowest_plasma_frequency_eV": 0.45, "highest_plasma_frequency_eV": 3.7, "resistivity_times_mean_free_path_along_best_axis_1e-16_ohm_m2": 15.1, "resistivity_times_mean_free_path_along_worst_axis_1e-16_ohm_m2": 737, "spin_polarisation_of_current_percent": 100}, "ground_state": {"method": "r²SCAN+U", "program": "dft", "energy_above_hull_meV_per_atom": 54, "magnetic_order": "ferrimagnetic"}, "notes_on_the_results": {"notes": ["The plasma frequency is 3.70 eV along a, 0.71 along c and 0.45 along b, with a root mean square of 2.19.", "The resistivity times λ is 15.1 × 10⁻¹⁶ Ω m² along a, 368 along c and 737 along b, with a harmonic mean of 42.8.", "The mean plasma frequency is 2.19 eV for the majority spin and 0.00 eV for the minority spin, which add in squares. In these sums the two spins have 0.13 and 0.00 states per eV and atom. With one relaxation time, the current's spin polarisation is 100%, in favour of the majority spin.", "Its free electrons move almost only along one direction. Such a metal often opens a gap by a Peierls distortion, which needs a larger cell or less symmetry than the relaxation allows.", "The remaining notes are on the crystal's structure and ground state.", "The crystal comes out as a metal with its U, which suits insulators: a U favours moments, and an order of charges or orbitals that would open a gap can be missed."]}, "run_times": {"this_property": ["r²SCAN+U single point with band energies, 5 runs (16 atoms, 640 k-points, spin-polarised): from 31 s (bands at 88 k-points) to 93 s (bands at 220 k-points) on 16 vCPUs, summing to 4.8 min.", "BoltzTraP2, band interpolation and Boltzmann transport, 3 runs (16 atoms, 5 bands): from 3 s (88 irreducible k-points) to 4 s (551 irreducible k-points) on 4 vCPUs (AMD EPYC), summing to 10 s.", "Together these used 77 vCPU-minutes."]}}